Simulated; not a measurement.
{"formula": "Ba8Ca3Nb5O24", "space_group": "I4/mmm", "property": "magnetic ground state among collinear orders", "method": {"name": "r²SCAN", "program": "dft", "known_error": "On oxides and halides that come out as metals without a U in our tests, it told rightly whether a magnet has a net moment or is an antiferromagnet in 25 of 44, and gave moments to 32 of 38 that have no magnetic order. Its competing phases and elements may have used any of our builds. Put on one zero, their energies agreed within 0.13 meV per atom in nine of ten, but about one magnetic run in fifty ended in another state."}, "notes": ["The moments are spins alone, and a site's is that within a sphere whose radius is about 0.4 of its atom's shortest bond.", "A label such as O6 counts that element's sites, in the structure's order.", "Without a U, r²SCAN can turn an insulating oxide or halide with moments into a metal.", "r²SCAN can give a metal moments that are too large, or that the real one lacks, and can choose the wrong order."], "caution": "Some of these results are doubtful; see the notes after them.", "values": {"magnetic_order": "ferromagnetic", "kind_of_order_is_decided_in_this_method": true, "net_moment_μB_per_formula_unit": 1.0, "magnetisation_T": 0.019, "site_moments_μB": {"O6": 0.1}, "spin_polarisation_at_fermi_level_percent": -80, "whole_band_gap_of_the_insulating_spin_eV": 3.09, "list_of_orders": [{"order": "parallel spins", "energy_meV_per_magnetic_atom": 0}, {"order": "no moments", "energy_meV_per_magnetic_atom": 3.4}]}, "structure": {"cell": {"a": 8.381, "c": 17.026}, "sites": [["Ba", "16m", 0.2474, 0.2474, 0.3757], ["Ca", "2a", 0, 0, 0], ["Ca", "4d", 0, 0.5, 0.25], ["Nb", "2b", 0, 0, 0.5], ["Nb", "4c", 0, 0.5, 0], ["Nb", "4e", 0, 0, 0.2469], ["O", "4e", 0, 0, 0.1362], ["O", "4e", 0, 0, 0.3854], ["O", "8g", 0, 0.5, 0.1148], ["O", "8i", 0.2685, 0, 0], ["O", "8j", 0.2554, 0.5, 0], ["O", "16n", 0, 0.2315, 0.2608]], "relaxed_in": "r²SCAN", "starting_structure": "a calculated one from the Materials Project"}, "ground_state": {"method": "r²SCAN", "program": "dft", "energy_above_hull_meV_per_atom": 36}, "notes_on_the_results": {"notes": ["By their coarse meshes of k-points, the list's energies can be several meV off.", "The polarisation is averaged over about 0.1 eV, and is negative since it favours the minority spin.", "This is the lowest state found from eight collinear starts. The list's distances and energies, per magnetic atom, are from rougher runs with fewer k-points, on the structure relaxed from parallel spins. With the full k-points, and relaxed only where that promised a gain, the best other state lies 4.1 meV per magnetic atom higher. The atoms that count as magnetic here are 1/3 of the O.", "The ground state's Fermi level lies about 0.3 eV below a gap of about 2.7 eV, with 1 hole between them for every 40 atoms. A functional without exact exchange, or a high symmetry, can spread out a carrier that the real crystal traps. It is a half-metal, with its gap in the majority spin. The polarisation's average reaches an edge of that gap, so the polarisation isn't a half-metal's 100% in the other spin, and the crystal may only be near one."]}}